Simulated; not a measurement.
{"formula": "InAl2P3", "space_group": "Cc", "property": "large polarons", "method": {"name": "r²SCAN, by Fröhlich's model and Feynman's solution of it, from the band masses, the Born charges and the vibrations at Γ", "program": "dft", "known_error": "In our tests on six simple semiconductors and halides, the electrons' coupling lay within 20% of the value that follows from measurements in five (listed by Devreese, arXiv:cond-mat/0004497) and was half of it in CuCl (whose measured phonon we took from memory), and holes, edges of d or f bands and compounds of Pb, Bi or Po weren't tested."}, "notes": ["Spin–orbit coupling is left out. Where an edge is made of the levels of In, other than s levels, it can change that carrier's mass severalfold, and the other values change with the mass.", "Masses are in electron masses, at the polar phonons' energy from each band edge, and α is the Fröhlich coupling. The model leaves out short-range forces, which can trap a carrier whatever its α.", "Here k is in the reciprocal vectors of the cell that is given.", "The remaining notes are on the crystal's structure and ground state.", "The gap in r²SCAN is typically 20 to 30% too narrow, by our tests."], "structure": {"cell": {"a": 6.87, "b": 11.917, "c": 6.865, "beta": 109.34}, "sites": [["In", "4a", 0, 0.0863, 0], ["Al", "4a", 0.0002, 0.4172, 1], ["Al", "4a", 0.0006, 0.2535, 0.5005], ["P", "4a", 0.1067, 0.4179, 0.3673], ["P", "4a", 0.1331, 0.2609, 0.869], ["P", "4a", 0.137, 0.093, 0.3906]], "relaxed_in": "r²SCAN", "starting_structure": "a calculated one from the Alexandria database"}, "values": {"electron_frohlich_coupling": 0.302, "electron_polaron_binding_meV": 15, "electron_polaron_mass_m_e": 0.37, "hole_frohlich_coupling": 0.443, "hole_polaron_binding_meV": 22, "hole_polaron_mass_m_e": 0.64, "mean_longitudinal_polar_phonon_meV": 50}, "ground_state": {"method": "r²SCAN", "program": "dft", "energy_above_hull_meV_per_atom": 3, "magnetic_order": "none"}, "notes_on_the_results": {"notes": ["ε∞ is 8.02 and ε₀ is 10.5, and 1/ε∞ − 1/ε₀, as a mean over directions, is 0.0294. The longitudinal polar modes that screen most lie between 37 and 59 meV.", "Electrons, at the zone-boundary point k = (0, 1, 0): the conductivity mass is 0.35, and α uses ⟨√m⟩² = 0.38. Summed over the polar modes, α is 0.30, and with a mean phonon of 50 meV the length √(ħ/2mω) is 14.2 Å. The polaron is bound by 15.2 meV, and its mass is 0.37. With the band's anisotropy, the coupling adds to the polaron's mass, to first order, as α = 0.33 would in a round band. By direction and band, the masses run from about 0.25 to 1.0 or more, so one mass stands for them only roughly. Another valley at the zone-boundary point k = (0.5, 0.5, −0.5), 0.05 eV further from the gap, is left out.", "Holes, at Γ: the conductivity mass is 0.59, and α uses ⟨√m⟩² = 0.81, over 3 bands. Summed over the polar modes, α is 0.44, and with a mean phonon of 50 meV the length √(ħ/2mω) is 9.7 Å. The polaron is bound by 22.4 meV, and its mass is 0.64. By direction and band, the masses run from about 0.14 to 5.1 or more, so one mass stands for them only roughly.", "Each band within 0.12 eV of an edge is calculated out to 0.4 Å⁻¹ from it, and interpolated smoothly between the calculated directions. The conductivity mass is from the carriers' mean squared speed in those bands, by Boltzmann's weights. Their kT is set to two fifths of the phonons' energy, so that a parabolic band's current would be carried at that energy.", "For the coupling and the range of masses, a band is taken as a parabola in each direction, which understates α and the polaron's mass where it flattens further out. Where it doesn't reach the phonons' energy, the parabola is fitted where it comes nearest to that, and is rough. In the coupling, a split-off band counts by its Boltzmann factor at 300 K, or is left out if it's over 0.04 eV away and flat in some direction. A polaron's mass is the conductivity mass times the factor that Feynman's whole solution gives for the ellipsoid that best fits its band."]}, "run_times": {"this_property": ["r²SCAN DFPT Γ-point phonons, permittivity and Born charges with their ground state (12 atoms, 4×4×4 k-mesh, 6×6×6 k-mesh for the field's response in a reduced basis): 7.5 min on 16 vCPUs (Intel Xeon).", "r²SCAN single point with band energies, 2 runs (12 atoms, 36 k-points, bands at 105 k-points): 8 to 9 s each on 16 vCPUs (AMD EPYC).", "r²SCAN single point with band energies, 4 runs (12 atoms, 36 k-points): from 9 s (bands at 8 k-points) to 2.3 min (bands at 169 k-points) on 4 vCPUs, summing to 2.8 min.", "Together these used 2.3 vCPU-hours."]}}